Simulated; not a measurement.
{"material": "amorphous SiO₂/largely crystalline HfO₂ with an oxide layer of 50% Be and 50% Mg", "family": "dipole layers between amorphous silica and largely crystalline hafnia", "design": {"dopant": "Mg", "codopant": "Be", "share": 50}, "added_cations_1e14_per_cm2": {"Be": 3.63, "Mg": 3.63}, "method": "Learned potentials made this structure. NEP89 quenched the two films, and PET-MAD relaxed them, and then, with every mass set to 25 u, melted the middle of the stack at 5000 K, held it at 3200 K for 4.5 ps, cooled it to 1400 K in 9 ps and then to 100 K, and relaxed it. r²SCAN at 500 eV (PAW, Γ point, dipole correction) then relaxed it for up to 12 steps, towards 0.12 eV/Å. Atoms tagged 0 stayed where the potentials put them, and those tagged 2 moved as one body. The undoped stacks' and crystalline oxides' values were calculated beforehand in the DFT code, with the same PAW files. A threshold shift is the vacuum step of a blank, which is the same stack with a layer of HfO₂, less this stack's.", "check_against_measurements": "This method missed its check: for six elements, differences between mean shifts were 0.32 V off, where 0.25 was allowed and predicting no change gives 0.44. That supports a large change's direction, and not its size. The other quantities are unchecked. No measured shift was compared for Be.", "limits": "There is no silicon channel, gate metal or fixed charge, and the layer was put at the interface by hand. The potentials have no explicit long-range electrostatics. PET-MAD's energies favour large dipoles more than r²SCAN's do, so it probably exaggerates differences between layers. The slab's free faces can set its gap. The melt's height is fixed by an assumed volume for each oxide, which the added thickness mostly repeats.", "note": "This is one small glass. Its step scatters from glass to glass by 0.6 to 1.2 V, depending on the layer, so only the mean of many is a prediction. A state's shares are as the DFT code divides it among the atoms, and another division would give other shares.", "zero_of_the_shifts": "The blank only adds HfO₂ to HfO₂, which should shift nothing, yet its vacuum step lies 0.26 ± 0.05 V from that of the stack with no layer, for an unknown cause. So the zero of these shifts is unsure by about that much, and those from the blank were mostly more negative than the measured ones. This layer's mean shift is negative from the blank and positive from the stack with no layer, so the calculation doesn't show which way it moves a threshold.", "threshold_shift_of_all_cells_V": {"mean": -0.134, "standard_error": 0.073, "cells": 125, "mean_from_the_stack_with_no_layer": 0.137}, "r2SCAN": {"vacuum_step_hafnia_less_silica_eV": -1.938, "slab_gap_eV": 3.37, "highest_filled_state_shares": {"O": 0.94, "Si": 0.03, "Hf": 0.0, "Be": 0.01, "Mg": 0.01}, "lowest_empty_state_shares": {"O": 0.39, "Si": 0.0, "Hf": 0.61, "Be": 0.0, "Mg": 0.0}, "threshold_shift_V": 0.032, "largest_force_left_eV_per_angstrom": 0.09, "dopants": {"Be": {"effective_coordination_number": 2.76, "oxygen_bond_angstrom": 1.544, "share_of_its_oxygens_on_Si": 0.64, "share_of_its_oxygens_on_Hf": 0.45}, "Mg": {"effective_coordination_number": 4.46, "oxygen_bond_angstrom": 2.062, "share_of_its_oxygens_on_Si": 0.62, "share_of_its_oxygens_on_Hf": 0.44}}, "Si_O_Si_bridges": 39, "oxygens_on_one_Si": 18, "O_O_bonds": 0}, "structure_from_the_learned_potentials": {"cell_angstrom": [10.5, 10.5, 28.0], "elements": "O O O O O Si O Si O O O O Si O Si O Si O Si O O O O Si O Si Si Si O Si O O O Si O Si Si O Si Si O O Si O O Si O Si O O O O O O O Si Si O O O O Si O O O O O O Si O O Si O Hf O O O O Hf Hf O O Hf O O Hf O O Hf O Hf O O O O O Hf O Hf O O O O O O O Hf O O O Hf Hf Hf O O Hf O Hf Hf O O O Hf Hf Hf O O O O O O Hf Hf Hf O O Hf O O O O O O Hf O Be O O O Be Mg O Be Mg Mg Be O O Mg O", "tags": "0001011101010110011000000001011011100000001011011100110001011111101111011222212112112211212122221211222212212112211212122211112221121112111112121111111111111111", "positions_angstrom": [[1.98, 3.914, 8.126], [7.871, 2.614, 8.244], [5.545, 5.747, 6.748], [5.098, 8.371, 10.796], [4.013, 0.08, 6.168], [1.048, 1.24, 12.268], [6.141, 4.28, 10.896], [0.882, 6.429, 14.273], [9.98, 6.447, 5.366], [7.826, 2.509, 13.657], [4.756, 4.007, 8.516], [5.144, 3.692, 13.406], [0.583, 4.335, 8.856], [5.084, 0.31, 12.091], [4.183, 9.564, 11.688], [0.914, 9.46, 9.106], [7.845, 2.907, 6.629], [10.31, 2.316, 12.607], [1.962, 0.09, 9.706], [8.814, 4.104, 6.108], [8.344, 1.584, 5.794], [6.611, 7.559, 8.425], [1.002, 4.284, 5.712], [5.262, 9.753, 6.784], [1.362, 9.98, 6.592], [8.335, 0.04, 6.316], [10.143, 5.045, 6.207], [8.821, 2.889, 12.461], [5.351, 8.254, 6.161], [8.162, 5.528, 11.076], [9.827, 6.343, 14.746], [2.798, 0.661, 8.42], [0.883, 5.197, 10.215], [7.856, 9.428, 13.988], [2.35, 1.731, 13.006], [9.176, 7.733, 6.005], [5.084, 4.227, 6.946], [10.095, 8.07, 7.302], [2.203, 3.553, 6.538], [0.196, 9.522, 7.657], [6.27, 3.27, 6.378], [4.989, 9.603, 8.371], [2.84, 8.875, 14.542], [9.394, 0.018, 7.571], [8.354, 2.301, 10.926], [5.164, 3.243, 9.92], [2.123, 1.965, 6.233], [4.893, 4.474, 11.998], [6.381, 9.407, 14.664], [9.418, 6.654, 11.147], [6.756, 10.362, 6.655], [8.835, 9.25, 5.387], [3.531, 8.948, 13.05], [0.651, 10.209, 12.646], [10.26, 2.956, 9.028], [2.582, 0.539, 6.82], [6.294, 7.138, 6.878], [3.016, 9.828, 10.645], [7.734, 7.048, 6.197], [4.567, 6.022, 12.133], [8.599, 4.54, 12.319], [0.552, 6.338, 11.333], [7.269, 9.519, 10.04], [3.948, 3.461, 11.082], [1.232, 1.21, 10.603], [10.331, 5.324, 7.809], [5.775, 1.812, 9.864], [1.814, 5.821, 15.406], [8.705, 3.088, 9.512], [8.415, 4.683, 9.72], [3.7, 4.014, 6.13], [6.033, 8.798, 9.352], [1.503, 9.853, 18.034], [1.8, 7.215, 21.106], [5.298, 0.532, 22.634], [0.05, 0.845, 20.807], [5.297, 3.339, 22.572], [7.618, 5.37, 15.102], [8.801, 1.965, 21.101], [5.022, 10.181, 15.756], [2.703, 10.393, 15.229], [1.798, 0.532, 22.629], [3.606, 3.72, 18.46], [6.386, 10.362, 17.462], [5.301, 8.592, 22.58], [5.301, 7.216, 21.11], [7.54, 2.352, 16.576], [8.177, 7.852, 13.583], [3.551, 9.88, 22.205], [3.614, 5.65, 17.459], [0.052, 9.882, 22.203], [7.035, 6.693, 11.243], [3.549, 0.846, 20.814], [8.8, 5.779, 22.631], [5.295, 5.778, 22.633], [7.054, 8.624, 20.628], [2.142, 0.968, 16.976], [0.05, 6.098, 20.811], [8.805, 0.819, 16.724], [8.935, 9.915, 18.155], [1.798, 5.778, 22.627], [3.549, 6.099, 20.811], [1.796, 3.339, 22.566], [7.049, 6.1, 20.818], [7.925, 10.115, 12.534], [3.543, 3.368, 20.616], [0.047, 4.628, 22.196], [1.798, 7.412, 18.92], [0.049, 8.619, 20.625], [10.272, 4.74, 17.264], [0.179, 3.15, 18.477], [3.546, 4.629, 22.197], [5.298, 1.964, 21.104], [8.786, 2.362, 18.898], [1.751, 4.517, 18.762], [7.051, 9.882, 22.209], [5.299, 2.046, 18.902], [1.798, 1.964, 21.098], [7.185, 8.657, 18.475], [1.803, 8.59, 22.575], [8.798, 3.34, 22.57], [0.045, 3.37, 20.613], [1.567, 5.982, 17.383], [6.433, 3.227, 14.969], [0.04, 8.638, 18.539], [5.239, 1.516, 14.966], [7.048, 3.373, 20.618], [7.05, 0.85, 20.82], [8.801, 8.591, 22.583], [3.142, 2.64, 16.867], [8.774, 10.166, 15.159], [7.048, 4.629, 22.202], [6.94, 3.336, 18.395], [5.614, 5.965, 17.542], [5.348, 7.657, 18.839], [8.804, 0.533, 22.631], [8.811, 6.087, 16.661], [1.81, 1.995, 18.959], [5.373, 4.688, 19.068], [3.967, 0.011, 17.668], [0.134, 1.684, 16.886], [3.558, 8.622, 20.624], [5.654, 4.051, 16.673], [8.801, 7.218, 21.111], [10.487, 7.358, 17.021], [5.234, 0.701, 18.181], [7.135, 7.41, 16.929], [1.439, 8.056, 14.109], [7.656, 5.12, 17.999], [1.113, 8.815, 12.485], [4.202, 1.841, 13.11], [8.778, 7.486, 19.028], [5.526, 6.932, 11.443], [3.273, 8.839, 18.642], [6.85, 0.689, 11.114], [8.379, 6.399, 14.131], [0.908, 5.726, 12.816], [3.917, 8.33, 15.618], [8.235, 8.405, 11.505], [1.164, 7.802, 11.371]]}, "structure_after_r2SCAN": {"cell_angstrom": [10.5, 10.5, 28.0], "elements": "O O O O O Si O Si O O O O Si O Si O Si O Si O O O O Si O Si Si Si O Si O O O Si O Si Si O Si Si O O Si O O Si O Si O O O O O O O Si Si O O O O Si O O O O O O Si O O Si O Hf O O O O Hf Hf O O Hf O O Hf O O Hf O Hf O O O O O Hf O Hf O O O O O O O Hf O O O Hf Hf Hf O O Hf O Hf Hf O O O Hf Hf Hf O O O O O O Hf Hf Hf O O Hf O O O O O O Hf O Be O O O Be Mg O Be Mg Mg Be O O Mg O", "tags": "0001011101010110011000000001011011100000001011011100110001011111101111011222212112112211212122221211222212212112211212122211112221121112111112121111111111111111", "positions_angstrom": [[1.98, 3.914, 8.126], [7.871, 2.614, 8.244], [5.545, 5.747, 6.748], [5.092, 8.302, 10.729], [4.013, 0.08, 6.168], [1.065, 1.24, 12.277], [6.137, 4.222, 10.885], [0.878, 6.26, 14.132], [9.98, 6.447, 5.366], [7.825, 2.338, 13.487], [4.756, 4.007, 8.516], [5.13, 3.602, 13.349], [0.583, 4.335, 8.856], [5.06, 0.192, 12.077], [4.175, 9.444, 11.645], [0.914, 9.46, 9.106], [7.845, 2.907, 6.629], [10.347, 2.354, 12.563], [1.973, 0.07, 9.702], [8.814, 4.104, 6.108], [8.344, 1.584, 5.794], [6.611, 7.559, 8.425], [1.002, 4.284, 5.712], [5.262, 9.753, 6.784], [1.362, 9.98, 6.592], [8.335, 0.04, 6.316], [10.143, 5.045, 6.207], [8.845, 2.858, 12.384], [5.351, 8.254, 6.161], [8.106, 5.478, 11.018], [9.826, 6.029, 14.596], [2.798, 0.661, 8.42], [0.919, 5.234, 10.153], [7.849, 9.121, 13.874], [2.348, 1.738, 13.035], [9.176, 7.733, 6.005], [5.084, 4.227, 6.946], [10.095, 8.07, 7.302], [2.203, 3.553, 6.538], [0.196, 9.522, 7.657], [6.27, 3.27, 6.378], [4.989, 9.603, 8.371], [2.883, 8.603, 14.428], [9.394, 0.018, 7.571], [8.383, 2.263, 10.881], [5.162, 3.197, 9.893], [2.123, 1.965, 6.233], [4.862, 4.409, 11.96], [6.34, 9.04, 14.463], [9.368, 6.591, 11.03], [6.756, 10.362, 6.655], [8.835, 9.25, 5.387], [3.594, 8.67, 12.954], [0.642, 10.231, 12.712], [10.26, 2.956, 9.028], [2.582, 0.539, 6.82], [6.294, 7.138, 6.878], [2.995, 9.758, 10.637], [7.734, 7.048, 6.197], [4.546, 5.959, 12.095], [8.559, 4.524, 12.3], [0.5, 6.356, 11.237], [7.265, 9.51, 9.992], [3.927, 3.418, 11.025], [1.258, 1.183, 10.62], [10.331, 5.324, 7.809], [5.775, 1.763, 9.879], [1.879, 5.583, 15.152], [8.714, 3.063, 9.488], [8.393, 4.642, 9.68], [3.7, 4.014, 6.13], [6.024, 8.788, 9.328], [1.639, 9.517, 17.677], [1.909, 6.874, 20.783], [5.406, 0.191, 22.311], [0.158, 0.504, 20.484], [5.405, 2.998, 22.248], [7.565, 5.079, 14.978], [8.91, 1.624, 20.778], [5.066, 9.995, 15.51], [2.843, 10.175, 14.98], [1.906, 0.191, 22.306], [3.797, 3.466, 18.122], [6.521, 10.146, 17.207], [5.41, 8.251, 22.257], [5.41, 6.875, 20.787], [7.63, 2.159, 16.342], [8.229, 7.572, 13.464], [3.66, 9.54, 21.882], [3.728, 5.396, 17.166], [0.16, 9.542, 21.88], [6.988, 6.64, 11.163], [3.658, 0.505, 20.49], [8.909, 5.438, 22.308], [5.404, 5.437, 22.31], [7.163, 8.283, 20.305], [2.201, 0.716, 16.709], [0.158, 5.757, 20.488], [8.84, 0.593, 16.56], [9.046, 9.637, 17.952], [1.907, 5.438, 22.304], [3.658, 5.758, 20.488], [1.905, 2.998, 22.243], [7.158, 5.759, 20.495], [7.93, 9.899, 12.47], [3.652, 3.028, 20.293], [0.156, 4.287, 21.873], [1.904, 7.098, 18.636], [0.158, 8.278, 20.302], [10.348, 4.501, 17.074], [0.29, 2.852, 18.18], [3.654, 4.288, 21.874], [5.407, 1.623, 20.781], [8.885, 2.022, 18.592], [1.901, 4.165, 18.446], [7.16, 9.541, 21.886], [5.403, 1.784, 18.614], [1.907, 1.623, 20.775], [7.303, 8.405, 18.177], [1.912, 8.249, 22.252], [8.907, 2.999, 22.247], [0.153, 3.029, 20.29], [1.689, 5.681, 17.132], [6.499, 3.089, 14.815], [0.171, 8.374, 18.233], [5.346, 1.313, 14.796], [7.156, 3.032, 20.295], [7.159, 0.509, 20.497], [8.91, 8.25, 22.26], [3.219, 2.362, 16.575], [8.73, 9.863, 15.061], [7.157, 4.288, 21.879], [7.033, 3.087, 18.156], [5.733, 5.718, 17.241], [5.454, 7.384, 18.529], [8.913, 0.192, 22.308], [8.926, 5.888, 16.518], [1.855, 1.623, 18.66], [5.486, 4.481, 18.84], [4.079, -0.233, 17.425], [0.198, 1.416, 16.599], [3.667, 8.281, 20.301], [5.619, 3.714, 16.561], [8.91, 6.877, 20.788], [10.638, 7.105, 16.725], [5.347, 0.446, 17.904], [7.232, 7.197, 16.632], [1.401, 7.915, 14.034], [7.705, 4.868, 17.736], [0.994, 8.817, 12.494], [4.2, 1.75, 13.067], [8.891, 7.136, 18.656], [5.492, 6.87, 11.387], [3.435, 8.48, 18.253], [6.85, 0.62, 11.131], [8.368, 6.072, 13.961], [0.905, 5.657, 12.648], [3.876, 8.05, 15.573], [8.247, 8.309, 11.341], [1.002, 7.857, 11.343]]}, "run_times": ["melt and quench of 2 cells with the learned potential PET-MAD, 64 runs (160 atoms): 2,148 to 7,943 s each on 4 vCPUs (AMD EPYC, Intel Xeon).", "r²SCAN relaxation, 126 runs (160 atoms): 101 to 791 s each on 16 vCPUs (AMD EPYC, Intel Xeon).", "HSE06 single point, 4 runs (160 atoms): 426 to 880 s each on 16 vCPUs (AMD EPYC, Intel Xeon)."]}